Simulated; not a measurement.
{"formula": "Co5NiGa6", "space_group": "Cmmm", "property": "electric field gradients and quadrupole couplings", "method": {"name": "r²SCAN", "program": "our DFT code", "known_error": "In our tests on 74 crystals, none a known magnet or with a U, 83 quadrupole couplings lay typically 10% from the measured ones, but small ones can be far off, and in four salts with nearly degenerate d orbitals Fe's Mössbauer splittings were mostly 1.6 to 3 times too large."}, "notes": ["The gradients are for atoms at rest. Vzz is the tensor's principal value of largest size. A coupling is the size of eQVzz/h, for the isotope's tabulated quadrupole moment Q (Stone, IAEA, INDC(NDS)-0833, 2021). A site's number counts its element's sites in the structure's order.", "The gradient at Ni is less sure than the known error says. In our repeats of gradients over 0.3 × 10²¹ V/m² that passed our other checks, our DFT code's and VASP's sizes differed by over a quarter at 17 of 48 sites of Ni and 12 of 44 of Ir, against 4% of all others.", "The gradients are those of the magnetic state, whose order, uneven filling of the orbitals or slight distortion can give a site a gradient or an asymmetry that the structure's symmetry forbids. Where it makes a site's atoms differ, the largest is given. An NQR line leaves out the hyperfine field of that order, which would split it.", "The remaining notes are on the crystal's structure and ground state.", "r²SCAN puts the magnetic metals Cr, Fe and Co too low in energy beside many of their compounds, so one that has been made can seem unstable, most of all where that element is among its competing phases.", "r²SCAN can give a metal moments that are too large, or that the real one lacks, and can choose the wrong order."], "caution": "Some of these results are doubtful; see the notes after them.", "structure": {"cell": {"a": 4.085, "b": 12.262, "c": 5.638}, "sites": [["Co", "2a", 0, 0, 0], ["Co", "4i", 0, 0.3338, 0], ["Co", "4j", 0, 0.3359, 0.5], ["Ni", "2d", 0, 0, 0.5], ["Ga", "4l", 0, 0.5, 0.246], ["Ga", "8n", 0, 0.168, 0.2479]], "relaxed_in": "r²SCAN", "starting_structure": "a calculated one from the Alexandria database"}, "values": {"sites": {"Co1": {"Vzz_1e21_V_per_m2": 0.12, "asymmetry": 0.88, "isotope": "59Co", "quadrupole_coupling_size_MHz": 1.21, "highest_NQR_line_MHz": 0.239}, "Co2": {"Vzz_1e21_V_per_m2": -1.36, "asymmetry": 0.04, "isotope": "59Co", "quadrupole_coupling_size_MHz": 13.8, "highest_NQR_line_MHz": 2.95}, "Co3": {"Vzz_1e21_V_per_m2": -1.88, "asymmetry": 0.07, "isotope": "59Co", "quadrupole_coupling_size_MHz": 19.1, "highest_NQR_line_MHz": 4.09}, "Ni": {"Vzz_1e21_V_per_m2": -1.38, "asymmetry": 0.2, "isotope": "61Ni", "quadrupole_coupling_size_MHz": 5.39, "highest_NQR_line_MHz": 2.71}, "Ga1": {"Vzz_1e21_V_per_m2": -1.29, "asymmetry": 0.2, "Vzz_axis": "along b", "isotope": "69Ga", "quadrupole_coupling_size_MHz": 5.34, "highest_NQR_line_MHz": 2.69}, "Ga2": {"Vzz_1e21_V_per_m2": -0.81, "asymmetry": 0.51, "Vzz_axis": "along a", "isotope": "69Ga", "quadrupole_coupling_size_MHz": 3.36, "highest_NQR_line_MHz": 1.75}}}, "ground_state": {"method": "r²SCAN", "program": "our DFT code", "energy_above_hull_meV_per_atom": 9, "magnetic_order": "ferrimagnetic"}, "notes_on_the_results": {"notes": ["By Löwdin's projections, Ga1's p orbital along the axis of Vzz holds 0.83 electrons, and the two across it 0.82 each on average; Ga2's p orbital along the axis of Vzz holds 0.82 electrons, and the two across it 0.81 each on average. These counts move charge from anions to cations, so they compare only between sites with like neighbours, and to about 0.03 electron. In our tests an imbalance of under 0.2 electron followed the gradient poorly.", "At Co1, Co2, Co3 and Ni, a coarser mesh of k-points may change the gradient by up to a quarter, or by 0.04 × 10²¹ V/m² where it is small.", "Where the asymmetry is near 1, Vzz's sign and axis say little."]}, "run_times": {"this_property": ["Our DFT code, r²SCAN single point with electric field gradients, 2 runs (12 atoms, spin-polarised): 78 s (576 k-points) and 2.5 min (1,344 k-points) on 16 vCPUs.", "Our DFT code, r²SCAN single point (12 atoms, 576 k-points, spin-polarised): 61 s on 16 vCPUs (AMD EPYC).", "Together these used 77 vCPU-minutes."]}}